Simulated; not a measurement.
{"material": "amorphous As₃₈Se₃₆Te₂₆", "family": "infrared chalcogenide glasses", "design": {"base": "Te", "second": "Se", "second_percent": 36, "third": "As", "third_percent": 38, "fourth": null, "fourth_percent": 0}, "nominal_atomic_percent": {"As": 38.0, "Se": 36.0, "Te": 26.0}, "method": "One cell of this glass, which learned potentials quenched from the melt and DFT then relaxed. One cell's values scatter about the glass's. The melts were cooled under a load, which was chosen to bring six trial glasses near their measured densities. So fast a quench leaves more disorder than a real glass has, and the composition may really crystallise or unmix. VASP then calculated the cells in r²SCAN+rVV10 at one k-point, without spin. A cell counts as relaxed if no force is over 0.15 eV/Å. A learned potential proposes how the ions follow a strain or a field, and directions in which it slides are pinned. That can leave one cell's modulus a fifth too high. The moduli are Voigt's averages, an upper bound. Neighbours are counted within 0.4 Å of the sum of their covalent radii but not across four-membered rings, and their means are over the atoms. The mean bond length averages each kind of bond's median. The formation energy is from the elements' crystals and molecules, whose runs had their own cutoff and k-meshes, with no correction. The electrons' responses are plain r²SCAN's. The spectrum is of independent electrons on a finer mesh, with the empty bands raised by HSE06's shift. Tauc's line is fitted where α is 100,000 to 400,000 per cm. The index is at 1550 nm, from that spectrum alone. The index leaves out the defects' absorption, below the Tauc gap or under 0.25 eV in r²SCAN. A nearly gapless cell's index can be a fifth from the others'.", "check_against_measurements": {"summary": "Against measurements on chalcogenide films and glasses, this method's mean error, and its root-mean-square error in a change, were: density 3% low and 4% (32 cases, and 1 with no value); Young's modulus 14% low and 20% (32 cases); index 7% high and 11% (18 cases); dielectric constant κ 4% high and 24% (8 cases, and 2 with no value); Tauc gap 22% low and 29% (27 cases). Over amorphous materials of all sorts, they were 1% high and 2% for 50 bond lengths, and 1% high and 13% for 53 coordination numbers. Between like materials the Tauc gap did no better than predicting no change. There were too few cases to judge dielectric constant κ. No formation energy or thermal conductivity was compared.", "properties": {"density": {"bar": "met", "least_change_taken_as_resolved": "10%"}, "Young's modulus": {"bar": "missed, with an error in a change of 20%, against a bar of 13% and 44% for predicting no change", "least_change_taken_as_resolved": "22%"}, "refractive index": {"bar": "missed, with an error in a change of 11%, against a bar of 3.5% and 22% for predicting no change", "least_change_taken_as_resolved": "13%"}, "mean bond length": {"bar": "missed, with an error in a change of 2.7% among films, against a bar of 2% and 22% for predicting no change", "least_change_taken_as_resolved": "4%"}, "mean coordination number": {"bar": "missed, with an error in a change of 13% (15% among films), against a bar of 10% and 69% for predicting no change", "least_change_taken_as_resolved": "17%"}}, "failed": {"Tauc gap, between like materials": "an error in a change of 29%, against a bar of 9% and 24% for predicting no change"}}, "atoms_in_the_cell": {"As": 38, "Se": 36, "Te": 26}, "density_g_per_cm3": 4.741, "youngs_modulus_gpa": 12.805, "mean_coordination": 2.42, "mean_bond_length_angstrom": 2.526, "formation_energy_ev_per_atom": 0.03, "bulk_modulus_gpa": 11.916, "shear_modulus_gpa": 4.847, "failures": [], "structure_from_the_learned_potential": {"cubic_cell_side_angstrom": 14.469, "positions_angstrom": {"As": [[8.645, 10.181, 1.845], [8.577, 2.296, 13.856], [11.798, 13.374, 14.223], [1.494, 2.787, 9.925], [9.677, 2.131, 2.556], [4.518, 13.117, 2.901], [4.413, 12.856, 13.751], [2.102, 6.188, 2.09], [4.946, 3.382, 9.302], [12.212, 6.776, 14.207], [7.845, 9.857, 8.04], [2.555, 9.553, 0.459], [10.228, 3.644, 0.696], [9.614, 1.026, 7.949], [1.047, 2.262, 12.319], [3.556, 9.634, 10.599], [12.626, 10.256, 7.429], [3.857, 0.682, 0.14], [9.78, 7.656, 5.886], [0.282, 8.166, 9.718], [3.887, 3.849, 4.822], [1.08, 12.794, 14.418], [8.592, 14.196, 4.5], [1.571, 10.652, 11.791], [11.657, 3.806, 6.519], [1.619, 14.012, 5.081], [11.843, 13.008, 4.977], [8.091, 12.04, 11.035], [6.302, 7.099, 5.504], [0.696, 4.865, 5.793], [9.758, 8.094, 12.35], [4.855, 12.181, 7.734], [11.053, 11.009, 13.756], [5.5, 0.169, 10.769], [0.207, 3.475, 3.789], [10.881, 5.51, 9.915], [5.415, 8.502, 1.965], [12.317, 2.002, 10.473]], "Se": [[1.466, 8.498, 2.355], [5.508, 11.785, 1.132], [14.327, 10.493, 10.155], [9.844, 6.394, 14.087], [8.959, 9.799, 4.903], [7.146, 9.927, 10.334], [11.888, 0.55, 8.584], [7.174, 7.596, 7.856], [11.388, 4.613, 4.235], [12.176, 8.001, 12.116], [14.29, 11.781, 1.774], [10.088, 5.324, 7.594], [11.007, 9.776, 1.417], [6.357, 14.093, 12.969], [4.262, 8.03, 14.286], [5.188, 0.788, 2.154], [0.853, 8.942, 13.329], [10.09, 2.113, 5.806], [8.886, 6.669, 10.582], [10.287, 13.052, 3.153], [2.5, 3.611, 6.786], [14.317, 5.39, 2.339], [6.239, 2.425, 11.113], [2.51, 8.396, 8.84], [8.35, 6.206, 4.651], [6.549, 9.369, 4.769], [7.652, 8.073, 1.184], [2.447, 2.783, 3.219], [1.618, 0.385, 1.075], [3.588, 11.931, 9.76], [8.801, 0.524, 1.015], [3.446, 11.058, 6.069], [7.35, 13.683, 9.408], [13.792, 13.339, 12.875], [1.322, 12.018, 6.389], [5.221, 6.324, 2.896]], "Te": [[9.981, 3.171, 10.687], [6.402, 12.672, 4.689], [2.814, 3.933, 13.372], [13.69, 7.867, 7.31], [12.128, 10.36, 4.862], [13.8, 4.006, 9.224], [2.395, 0.096, 11.737], [0.988, 0.252, 9.105], [2.74, 6.265, 4.677], [6.639, 3.76, 0.432], [11.845, 7.135, 4.185], [10.666, 11.886, 10.367], [13.098, 4.674, 12.851], [9.346, 13.059, 6.783], [10.499, 14.28, 12.133], [13.945, 13.817, 3.345], [6.145, 1.312, 6.083], [12.541, 2.59, 0.123], [3.906, 0.251, 7.508], [7.48, 3.488, 3.041], [10.482, 9.306, 8.749], [2.622, 5.796, 11.343], [14.261, 0.874, 6.381], [6.724, 3.758, 7.422], [8.535, 11.639, 14.109], [5.153, 5.796, 10.277]]}}, "structure_relaxed_by_dft": {"cubic_cell_side_angstrom": 14.667, "positions_angstrom": {"As": [[8.725, 10.296, 2.137], [8.813, 3.126, 14.125], [12.078, 13.389, 14.642], [1.49, 2.604, 9.901], [9.665, 2.225, 2.596], [4.562, 13.348, 2.776], [4.476, 13.059, 13.79], [2.051, 6.399, 2.202], [5.048, 3.155, 9.216], [12.995, 6.956, 13.931], [7.957, 10.205, 8.485], [2.804, 9.582, 0.233], [10.367, 4.151, 1.158], [9.652, 1.064, 8.104], [0.996, 2.153, 12.303], [3.859, 9.705, 10.294], [12.655, 10.465, 7.804], [3.839, 0.664, 0.038], [9.651, 7.806, 6.227], [0.501, 8.399, 9.769], [3.881, 4.119, 4.899], [1.135, 12.908, 0.013], [8.49, 14.497, 4.385], [2.011, 10.669, 11.782], [11.564, 4.042, 6.625], [1.512, 14.006, 5.065], [11.706, 13.263, 5.182], [8.371, 12.204, 11.518], [6.235, 7.416, 6.064], [0.69, 5.101, 5.872], [10.142, 8.136, 12.423], [5.09, 12.209, 7.464], [11.24, 11.032, 14.316], [5.691, 14.62, 10.823], [0.189, 3.729, 3.84], [11.044, 5.339, 10.056], [5.664, 8.567, 2.005], [12.571, 1.653, 10.353]], "Se": [[1.565, 8.759, 2.15], [5.465, 11.94, 1.009], [0.196, 10.732, 10.227], [10.649, 7.008, 14.519], [8.842, 10.052, 5.334], [7.374, 10.093, 10.828], [11.84, 0.15, 8.621], [7.187, 7.921, 8.297], [11.272, 4.812, 4.341], [12.485, 8.059, 11.815], [14.526, 11.902, 1.844], [9.943, 5.405, 7.817], [11.137, 10.126, 1.957], [6.454, 14.248, 13.099], [4.567, 8.003, 14.543], [5.314, 0.787, 1.952], [1.356, 8.78, 13.13], [10.22, 2.151, 5.979], [9.121, 6.302, 11.132], [10.319, 13.338, 3.215], [2.469, 3.786, 6.832], [14.412, 5.738, 2.53], [6.215, 2.288, 11.121], [2.622, 8.513, 8.627], [8.131, 6.447, 4.985], [6.47, 9.603, 5.117], [7.963, 8.101, 1.351], [2.447, 3.1, 3.224], [1.694, 0.298, 1.148], [3.783, 12.008, 9.497], [9.007, 1.016, 0.634], [3.538, 11.155, 5.841], [7.692, 13.712, 9.689], [14.003, 13.462, 13.191], [1.441, 12.007, 6.419], [5.225, 6.536, 3.152]], "Te": [[10.226, 2.889, 10.559], [6.506, 12.735, 4.436], [2.665, 3.979, 13.268], [13.704, 8.085, 7.577], [12.117, 10.618, 5.237], [13.914, 3.657, 9.062], [2.368, 14.604, 11.815], [0.881, 0.068, 9.227], [2.708, 6.572, 4.764], [6.652, 4.081, 0.585], [11.669, 7.333, 4.517], [10.94, 11.963, 10.987], [13.055, 4.551, 12.798], [9.196, 13.385, 6.669], [10.762, 14.35, 12.557], [14.016, 13.864, 3.447], [5.62, 1.535, 5.69], [12.548, 2.935, 0.3], [4.09, 0.033, 7.477], [7.491, 3.59, 3.187], [10.501, 9.434, 9.036], [2.672, 5.672, 11.109], [14.547, 0.818, 6.447], [6.969, 3.281, 7.409], [8.749, 11.825, 14.613], [5.243, 5.587, 10.131]]}}, "run_times": ["melt and quench on a learned NEP in LAMMPS, and an anneal on PET-MAD-S 1.6, 6 runs (100 atoms): 705 to 1,149 s each on 4 vCPUs (AMD EPYC, Intel Xeon).", "r²SCAN+rVV10 relaxation in VASP, 6 runs (100 atoms): 589 to 3,080 s each on 16 vCPUs (AMD EPYC, Intel Xeon).", "r²SCAN response to a field in VASP, with no result: 133 s on 16 vCPUs (AMD EPYC).", "r²SCAN+rVV10 elastic constants in VASP, 5 runs (100 atoms): 977 to 1,812 s each on 16 vCPUs (AMD EPYC).", "HSE06 levels in VASP, 4 runs (100 atoms): 174 to 383 s each on 16 vCPUs (AMD EPYC, Intel Xeon).", "r²SCAN optical spectrum in VASP, 4 runs (100 atoms): 600 to 916 s each on 16 vCPUs (AMD EPYC, Intel Xeon).", "r²SCAN response to a field in VASP, 3 runs (100 atoms): 2,297 to 2,952 s each on 16 vCPUs (AMD EPYC).", "r²SCAN+rVV10 force constants in VASP, 2 runs (100 atoms): 462 to 468 s each on 16 vCPUs (Intel Xeon).", "r²SCAN+rVV10 elastic constants in VASP, with no result: 1,485 s on 16 vCPUs (AMD EPYC)."]}